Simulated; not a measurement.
{"formula": "Ti2NiRh", "space_group": "P4/mmm", "property": "relaxed structure and formation energy", "method": {"name": "r²SCAN", "program": "dft", "known_error": "On magnetic metals in our tests, it missed measured formation enthalpies by 0.08 eV per atom and volumes by 2% on average. Its competing phases and elements may have used any of our builds. Put on one zero, their energies agreed within 0.13 meV per atom in nine of ten, but about one magnetic run in fifty ended in another state."}, "notes": ["A learned potential took the relaxation's first steps, and DFT finished it. No distortion of lower symmetry was looked for, except any that an order of spins or orbitals brings, so the crystal may be unstable against one.", "The hull is built from a list of measured and predicted phases of these elements, in the same method. Most of those were relaxed by a learned potential and then loosely by DFT, which in a few left the potential's cell as it was.", "In our tests the cohesive energies of 22 transition metals missed by 0.4 eV per atom on average, and a compound carries its elements' errors in proportion.", "The states at the Fermi level are averaged over about 0.1 eV.", "The formation energy is relative to ω-Ti (lower in r²SCAN than its usual form), ferromagnetic fcc Ni and fcc Rh."], "caution": "Some of these results are doubtful; see the notes after them.", "structure": {"cell": {"a": 2.987, "c": 6.292}, "sites": [["Ti", "2g", 0, 0, 0.2382], ["Ni", "1c", 0.5, 0.5, 0], ["Rh", "1d", 0.5, 0.5, 0.5]], "relaxed_in": "r²SCAN", "before_relaxation": {"source": "a calculated one from the Alexandria database", "space_group": "P4/mmm", "cell": {"a": 3.07, "c": 6.09}, "sites": [["Ti", "2g", 0, 0, 0.2399], ["Ni", "1c", 0.5, 0.5, 0], ["Rh", "1d", 0.5, 0.5, 0.5]]}}, "values": {"formation_energy_eV_per_atom": -0.566, "energy_above_hull_meV_per_atom": 58, "cohesive_energy_eV_per_atom": 5.43, "band_gap_eV": 0.0, "states_at_fermi_level_per_eV_per_atom": 0.98, "unenhanced_sommerfeld_coefficient_mJ_per_K2_per_mol_of_atoms": 2.32, "density_g_per_cm3": 7.61, "volume_Å3_per_atom": 14.04, "magnetic_order": "antiferromagnetic", "kind_of_order_is_decided_in_this_method": false, "net_moment_μB_per_formula_unit": 0.0, "dimensions_of_bonding": 3, "is_polar": false, "nearest_neighbours_Å": {"Ti–Ni": 2.59, "Ti–Rh": 2.68}, "neighbours": {"Ti": "4 Ni at 2.59 Å, 4 Rh at 2.68 Å and 6 Ti (4 at 2.99, 1 at 3.00 and 1 at 3.29 Å)", "Ni": "8 Ti at 2.59 Å and 4 Ni at 2.99 Å", "Rh": "8 Ti at 2.68 Å and 4 Rh at 2.99 Å"}, "shortest_distances_of_other_pairs_Å": {"Ni–Rh": 3.15}, "lowest_mixture_of_other_formulas": [{"formula": "Ti2Rh", "space_group": "I4/mmm", "share_of_atoms": 0.5, "formation_energy_eV_per_atom": -0.667, "structure_is_from": "the Materials Project"}, {"formula": "TiNi3", "space_group": "P6_3/mmc", "share_of_atoms": 0.333, "formation_energy_eV_per_atom": -0.465, "structure_is_from": "the Materials Project"}, {"formula": "TiRh", "space_group": "Cmcm", "share_of_atoms": 0.167, "formation_energy_eV_per_atom": -0.814, "structure_is_by_analogy": true}], "energy_above_that_mixture_meV_per_atom": 58}, "notes_on_the_results": {"notes": ["Another structure of this formula, one built by analogy with a form of Ti₂NiIr, in space group Fm-3m, lies 22 meV per atom above the crystal.", "The magnetic order is undecided, since the lowest states are too close to rank with confidence. Only some starts reach its moments, and DFT often gives such a metal moments that the real one lacks, so this one's may not be real."]}, "run_times": {"relaxation_and_ground_state": ["The learned potential PET-OMat, first guess at the structure, which DFT may not use (4 atoms): 8 s on 4 vCPUs (Intel Xeon).", "r²SCAN single point, 17 runs: from 3 s (4 atoms, 576 k-points, light settings) to 34 s (8 atoms, 288 k-points, spin-polarised, light settings) on 4 vCPUs, summing to 3.4 min.", "r²SCAN single point (8 atoms, 1,792 k-points, spin-polarised): 19 s on 16 vCPUs (Intel Xeon).", "r²SCAN relaxation, 3 runs (4 atoms, 648 k-points, 5 steps): from 10 s (spin-polarised) to 13 s on 4 vCPUs (AMD EPYC), summing to 35 s.", "r²SCAN relaxation, 2 runs (5 steps): 10 s (4 atoms, 3,584 k-points) and 50 s (8 atoms, 1,792 k-points, spin-polarised) on 16 vCPUs (Intel Xeon).", "r²SCAN single point with band energies (8 atoms, 1,792 k-points, bands at 186 k-points, spin-polarised): 32 s on 16 vCPUs (Intel Xeon).", "Together these used 46 vCPU-minutes."]}}